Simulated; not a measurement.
{"formula": "K3Sm2ErS6", "space_group": "C2/m", "property": "effective masses", "method": {"name": "r²SCAN+rVV10 without spin–orbit coupling or phonons, as the bare bands' conductivity masses, averaged over each edge's carriers at 300 K", "program": "Our DFT code and BoltzTraP2 26.3.1", "known_error": "We have no test with 4f electrons in the core, and in our tests against HSE06 with spin–orbit coupling, r²SCAN's mean masses were 8% off for the electrons of 12 semiconductors and 13% off for the holes of nine, which were mostly too light."}, "notes": ["A carrier's mass is the harmonic mean over directions.", "The distance to the next band is the least at one k-point, among the states within 0.1 eV of the edge.", "Real 4f levels, which are left out, can lie within the gap, and then take the place of a band edge.", "Coordinates of k are in the reciprocal axes of the conventional cell.", "The remaining notes are on the crystal's structure and ground state.", "Sm and Er are calculated as trivalent, with their 4f electrons held in the core, so those moments and levels are left out. Their PAW files are pslibrary's, regenerated with an added f projector that was set by agreement with VASP.", "Sm's empty 4f level may really lie below the conduction band, and narrow the gap.", "The gap in r²SCAN+rVV10 is usually too narrow, unless a real 4f level lies inside it."], "structure": {"cell": {"a": 7.043, "b": 12.201, "c": 7.644, "beta": 107.9}, "sites": [["K", "2a", 0, 0, 0], ["K", "4g", 0, 0.3322, 0], ["Sm", "4h", 0, 0.1665, 0.5], ["Er", "2d", 0, 0.5, 0.5], ["S", "4i", 0.2432, 0, 0.7064], ["S", "8j", 0.2316, 0.3371, 0.7062]], "relaxed_in": "r²SCAN+rVV10", "starting_structure": "a calculated one from the Alexandria database"}, "values": {"electron_mass_mₑ": 0.56, "electron_masses_by_direction_mₑ": {"along b": 0.5, "along a": 0.5, "normal to the ab plane": 0.72}, "electron_density_of_states_mass_mₑ": 1.4, "effective_density_of_conduction_states_at_300_K_per_cm3": 4.1e+19, "conduction_bottom_at": "zone-boundary point k = (0, 1, 0)", "distance_to_the_next_conduction_band_eV": 0.46, "hole_mass_mₑ": 0.89, "hole_masses_by_direction_mₑ": {"along a": 0.65, "along b": 0.65, "normal to the ab plane": 3.5}, "hole_density_of_states_mass_mₑ": 1.7, "effective_density_of_valence_states_at_300_K_per_cm3": 5.3e+19, "valence_top_at": "Γ", "distance_to_the_next_valence_band_eV": 0.0}, "ground_state": {"method": "r²SCAN+rVV10", "program": "our DFT code", "energy_above_hull_meV_per_atom": 3, "magnetic_order_without_4f_moments": "none"}, "notes_on_the_results": {"notes": ["Two bands meet at the valence top, to within 5 meV."]}, "run_times": {"this_property": ["Our DFT code, r²SCAN+rVV10 single point with band energies, 6 runs (12 atoms, 40 k-points): from 7 s (bands at 55 k-points) to 24 s (bands at 293 k-points) on 16 vCPUs (Intel Xeon), summing to 1.7 min.", "BoltzTraP2, band interpolation and Boltzmann transport (12 atoms, 6 bands, 728 irreducible k-points): 28 s on 4 vCPUs (AMD EPYC).", "Together these used 29 vCPU-minutes."]}}